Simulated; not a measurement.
{"formula": "Cu2FeSiS4", "space_group": "I-42m", "property": "Bader charges", "method": {"name": "r²SCAN, with Bader's analysis of the density", "program": "our DFT code", "known_error": "In our tests on over 100 crystals, our DFT code's and VASP's mean charges of an element differed by 0.01 e in the median, and by about 0.3 e at most, in perchlorates, where our DFT code's match a calculation with all the electrons."}, "notes": ["A Bader charge is not an oxidation state: in a salt it's usually smaller, and in an alloy it also counts how the atoms share the space.", "Our own script averages the atoms' charges, and gives any maximum of the density on a bond between two like atoms of a non-metal or metalloid to those atoms.", "The remaining notes are on the crystal's structure and ground state.", "r²SCAN can choose the wrong magnetic order, or give one to a crystal that really has none."], "caution": "The crystal's structure or ground state is in some doubt; see the notes after the results.", "structure": {"cell": {"a": 5.263, "c": 10.304}, "sites": [["Cu", "4d", 0, 0.5, 0.25], ["Fe", "2a", 0, 0, 0], ["Si", "2b", 0, 0, 0.5], ["S", "8i", 0.2349, 0.2349, 0.378]], "relaxed_in": "r²SCAN", "starting_structure": "a calculated one from the Alexandria database"}, "values": {"mean_charges_e": {"Cu": 0.55, "Fe": 1.06, "Si": 2.6, "S": -1.19}, "mean_basin_volumes_Å3": {"Cu": 13.4, "Fe": 13.2, "Si": 6.2, "S": 24.1}}, "ground_state": {"method": "r²SCAN", "program": "our DFT code", "energy_above_hull_meV_per_atom": 0, "magnetic_order": "antiferromagnetic"}, "notes_on_the_results": {"notes": ["The remaining notes are on the crystal's structure and ground state.", "Without a U, the gap in r²SCAN of a compound with moments on an open d shell can be several times too narrow."]}, "run_times": {"this_property": ["Our DFT code, r²SCAN single point with Bader charges (16 atoms, 128 k-points, spin-polarised): 35 s on 16 vCPUs (AMD EPYC)."]}}